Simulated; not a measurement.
{"formula": "Mn3TiO6", "space_group": "P1", "property": "band gap and magnetic moments under pressure", "method": {"name": "r²SCAN+U (U = 1.7 eV on Mn and 1.4 eV on Ti), from cells of slightly less and more volume with the shape and atoms relaxed, at 0 K", "program": "dft", "known_error": "In our tests of r²SCAN on nine mostly stiff crystals without moments, the gap's dE/d ln V was on average 1.0 eV from the measured one and its dE/dP 7 meV per GPa, though a soft crystal's error per GPa can be many times that, and those tests say nothing of a magnet's slopes."}, "notes": ["The remaining notes are on the crystal's structure and ground state.", "In our tests on oxides, the gap in r²SCAN with a U missed measured ones by 0.5 eV on average, and was about as often too wide as too narrow.", "r²SCAN+U can choose the wrong magnetic order, or give one to a crystal that really has none.", "With a U, an order of the d orbitals can distort a crystal far more than it really does."], "caution": "Some of these results are doubtful; see the notes after them.", "structure": {"cell": {"a": 6.001, "b": 6.006, "c": 6.075, "alpha": 93.05, "beta": 91.7, "gamma": 91.95}, "sites": [["Mn", "1a", 0, 0, 0], ["Mn", "1a", 0.1125, 0.1483, 0.5004], ["Mn", "1a", 0.2653, 0.6188, 0.8072], ["Mn", "1a", 0.4765, 0.3258, 0.1616], ["Mn", "1a", 0.5952, 0.8406, 0.2829], ["Mn", "1a", 0.7535, 0.5136, 0.6513], ["Ti", "1a", 0.0364, 0.5776, 0.2371], ["Ti", "1a", 0.5455, 0.0715, 0.7313], ["O", "1a", 0.1025, 0.2783, 0.1261], ["O", "1a", 0.144, 0.5069, 0.5248], ["O", "1a", 0.2282, 0.9957, 0.775], ["O", "1a", 0.3358, 0.6624, 0.117], ["O", "1a", 0.4132, 0.1157, 0.4198], ["O", "1a", 0.4971, 0.3969, 0.8115], ["O", "1a", 0.5959, 0.7785, 0.628], ["O", "1a", 0.6526, 0.0451, 0.0196], ["O", "1a", 0.739, 0.5097, 0.3112], ["O", "1a", 0.8365, 0.2064, 0.6467], ["O", "1a", 0.9594, 0.6761, 0.9139], ["O", "1a", 0.9754, 0.8925, 0.3035]], "relaxed_in": "r²SCAN+U (U = 1.7 eV on Mn and 1.4 eV on Ti)", "starting_structure": "a calculated one from the Alexandria database"}, "values": {"gap_slope_with_pressure_meV_per_GPa": null, "gap_slope_with_log_volume_eV": null, "least_direct_gap_slope_with_log_volume_eV": 0.8, "log_moment_slope_with_log_volume": 0.19, "hydrostatic_bulk_modulus_GPa": 129}, "ground_state": {"method": "r²SCAN+U", "program": "dft", "energy_above_hull_meV_per_atom": 74, "band_gap_eV": 0.36, "magnetic_order": "ferromagnetic"}, "notes_on_the_results": {"notes": ["With 1% less and more volume (steps of 0.01 in ln V), and the shape and atoms relaxed, in the same magnetic order, the pressure changes by +1.38 and −1.21 GPa, which is a bulk modulus of 129 GPa. Each 1% of volume changes a by 0.22%, b by 0.40% and c by 0.34%, and the angles too.", "The r²SCAN+U gap changes by −2 meV when squeezed and by −6 meV when stretched. Those make no single slope, as the bottom of the conduction bands moves to another k-point when squeezed. The squeezed side alone gives a dE/d ln V of 0.17 eV and the stretched side −0.56, and neither counts as a result.", "The least direct gap changes by −10 meV when squeezed and by +6 meV when stretched, so its dE/d ln V is 0.80 eV and its dE/dP is −6.2 meV per GPa.", "The integral of the spin density's size, which is 1.34 μB per atom, changes by −0.17% when squeezed and by +0.21% when stretched, so d ln m/d ln V is 0.19. The net moment doesn't change.", "A slope of under 1 eV in the volume is within the method's error, so even its sign is unsure.", "The remaining notes are on the crystal's structure and ground state.", "The crystal's relaxation began in space group R-3 with 20 atoms in the primitive cell, and didn't keep that symmetry.", "The gap depends on the magnetic order: on the k-points of the final runs in r²SCAN+U, an order with opposed spins at +7.5 meV per Mn has a gap about 0.3 eV wider than the given order's."]}, "run_times": {"this_property": ["r²SCAN+U relaxation in a fixed cell, 11 runs (20 atoms, 180 k-points, spin-polarised): from 67 s (4 steps) to 7.7 min (8 steps) on 16 vCPUs, summing to 40 min.", "r²SCAN+U single point with band energies, 3 runs (20 atoms, 180 k-points, spin-polarised): from 38 s to 93 s (both of those: bands at 98 k-points) on 16 vCPUs, summing to 3.0 min.", "Together these used 12 vCPU-hours."]}}